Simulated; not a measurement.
{"formula": "Al2SbAs", "space_group": "P-4m2", "property": "a dopant's or impurity's charge states, levels and formation energy", "of": {"defect": "Ga on Al's site"}, "series": ["Guests on Al's site in Al2SbAs (P-4m2)", "Ga on Al's site in different crystals"], "results": {"r²SCAN+rVV10": {"method": {"name": "r²SCAN+rVV10 supercell at one k-point, searched from several starting structures in PBEsol, corrected for its size, and set against HSE06's band edges, with the energies of the states that are stable or nearly so from a larger supercell of 96 atoms at four k-points", "program": "VASP 6.6.1 for the supercells and the alignment of the band edges, and our DFT code for the host's permittivities, gap in HSE06 and competing phases, with our own scripts for the search, the relaxations and the size correction", "known_error": "As it's run here, against 16 measured levels of s and p elements on a site (12 in Si or Ge), this method was 0.09 eV off on average, or 7% of the gap (34% at worst), where guessing mid-gap is 31% off. That passed our mark. It gave no value for 2 more. The tests of the method as it's run here weren't blind: the calculation, and our rules for which values count, were refined after results on those cases had been seen, though nothing was fitted to them. Formation energies were checked only for 8 interstitial 3d metals in Si, and were 0.43 eV (16%) from measured ones on average, and mostly too low.", "formation_energies": "They are VASP's, all raised by 0.01 eV, which is our DFT code's difference from it on single points at a charge of 0, each with its own elements. That is because VASP's PAW files here are lighter."}, "values": {"host_band_gap_in_HSE06_eV": 1.33, "stable_charges": [0], "transition_levels": [], "formation_energy_with_fermi_level_at_valence_band_top_eV": {"0": 0.16}, "formation_energy_with_fermi_level_in_mid_gap_eV": 0.16, "growth_for_these_energies": {"favours_the_defect": "most", "chemical_potentials_from_elements_at_0_K_eV": {"Ga": -0.41, "Al": -0.48}, "in_equilibrium_with": ["the phases into which the crystal would decompose, in its place", "solid GaSb from the Materials Project", "solid AlSb from the Materials Project"]}}, "bader_charges": {"method": "Bader's partition of r²SCAN+rVV10's density in our DFT code, on VASP's structures and spins, in units of e. They are usually much smaller than formal charges.", "by_the_cell's_charge": {"0": {"guest": 0.59, "atom_that_it_replaces": 1.99, "nearest_neighbours": [{"element": "Sb", "count": 2, "mean_charge": -1.53, "in_the_perfect_crystal": -1.91}, {"element": "As", "count": 2, "mean_charge": -1.74, "in_the_perfect_crystal": -2.06}]}}}, "second_code": {"method": "Our DFT code repeated the stable states in r²SCAN+rVV10 as single points on VASP's structures and spins, with its own PAW files and its own energies of the elements. It then searched each for a lower electronic state, with the spin free and the atoms held. The structures, the band edges, any change in a larger supercell and any hydrogen-like estimate are taken from the first calculation, so those aren't checked.", "formation_energy_from_the_elements_in_mid_gap": {"VASP_eV": 0.21, "dft_eV": 0.22, "difference_as_percent": 5.2}, "search_by_charge": {"0": "It found no state more than 0.05 eV lower."}}}, "HSE06": {"method": {"name": "HSE06 supercell at one k-point, with the atoms relaxed from where r²SCAN+rVV10 left them after a search in PBEsol, and corrected for its size, with r²SCAN+rVV10's changes of energy in a larger supercell of 96 atoms at four k-points", "program": "Our DFT code, after the semilocal runs in VASP 6.6.1, with our own scripts for the search, the relaxations and the size correction", "known_error": "As it's run here, against 18 measured levels of s and p elements on a site (13 in Si or Ge), this method was 0.08 eV off on average, or 9% of the gap (36% at worst), and mostly too high, where guessing mid-gap is 32% off. That passed our mark. The tests of the method as it's run here weren't blind: the calculation, and our rules for which values count, were refined after results on those cases had been seen, though nothing was fitted to them."}, "values": {"host_band_gap_eV": 1.34, "stable_charges": [0], "transition_levels": []}}, "DD-RSH-CAM": {"method": {"name": "DD-RSH-CAM supercell at one k-point, with the atoms relaxed from where r²SCAN+rVV10 left them after a search in PBEsol, and corrected for its size, with r²SCAN+rVV10's changes of energy in a larger supercell of 96 atoms at four k-points", "program": "Our DFT code, after the semilocal runs in VASP 6.6.1, with our own scripts for the search, the relaxations and the size correction", "known_error": "As it's run here, against 16 measured levels of s and p elements on a site (13 in Si or Ge), this method was 0.10 eV off on average, or 10% of the gap (42% at worst), and mostly too high, where guessing mid-gap is 31% off. That passed our mark. It gave no value for 2 more. The tests of the method as it's run here weren't blind: the calculation, and our rules for which values count, were refined after results on those cases had been seen, though nothing was fitted to them."}, "values": {"host_band_gap_eV": 1.42, "stable_charges": [0], "transition_levels": []}}}, "agreement": "The functionals r²SCAN+rVV10, HSE06 and DD-RSH-CAM agree that this defect stays neutral, with no donor or acceptor level. These results aren't independent: the hybrids start from r²SCAN+rVV10's structures and spins, or from each other's, and try no other charge, and r²SCAN+rVV10 takes HSE06's band edges.", "formation_energy_from_the_elements_in_mid_gap": {"about": "The guest comes from its element at 0 K, and any atom that it replaces returns to its own, so no compound limits their chemical potentials. The Fermi level is in the middle of HSE06's gap, and each method has its own lowest charge there. The elements have r²SCAN's structures and magnetic orders in each method, but for weak moments and moves worth under 0.05 eV, and any change that r²SCAN found in a larger supercell is added in each. Unless it's noted otherwise, the r²SCAN and rev-vdW-DF2 values are VASP's, shifted by our DFT code's difference from it on single points in r²SCAN. The HSE06 value comes from the same code and supercells as its levels, with no dispersion forces. The rev-vdW-DF2 value comes from single points in VASP on r²SCAN's structures and spins, at each charge within 0.5 eV of the lowest in r²SCAN. HSE06's and rev-vdW-DF2's formation energies haven't been checked against measurements.", "r²SCAN+rVV10": {"program": "VASP, shifted towards our DFT code", "charge": 0, "energy_eV": 0.22}, "HSE06": {"program": "our DFT code", "charge": 0, "energy_eV": 0.21, "by_charge_with_fermi_level_at_valence_band_top_eV": {"0": 0.21}}, "rev-vdW-DF2": {"program": "VASP, shifted towards our DFT code", "charge": 0, "energy_eV": 0.25}, "agreement": {"on_the_sign": "they agree", "spread_eV": 0.04, "spread_as_percent_of_the_mean_size": 18}}, "explaining_quantities": {"about": "These are for the first supercell, and the charges that came out stable, except those whose energy is only an estimate. Each functional relaxes from the last one's structure, and stops once it's predicted to gain under 8 meV more (16 in r²SCAN, after its first step), so distances may be a few hundredths of an Å off its own minimum, or still the last one's. One k-point can split bonds that should be equal, by as much as 6% for a soft centre in a narrow gap, and so a splitting of that size doesn't show a real distortion. A guest's move off its site may be false too. Orbitals are Kohn–Sham ones at the supercell's one k-point, which misses the band edges, and count from that functional's own valence-band top with no correction for the cell's charge, so they aren't transition levels. The nearest atoms needn't all be bonded.", "host_band_edges_on_r²SCAN+rVV10's_structure_with_the_mean_potentials_aligned": {"r²SCAN+rVV10": {"valence_band_top_eV": 0.0, "conduction_band_bottom_eV": 1.02}, "HSE06": {"valence_band_top_eV": -0.25, "conduction_band_bottom_eV": 1.08}}, "host_static_permittivity_in_r²SCAN_principal_values": [11.1, 11.1, 11.2], "r²SCAN+rVV10": {"moments_and_shares": "within VASP's atomic spheres", "nearest_atoms_of_the_replaced_atom_Å": {"As": [2.49, 2.5], "Sb": [2.63, 2.63]}, "by_charge": {"0": {"no_atom_moved_in_this_functional": true, "nearest_atoms_Å": {"As": [2.5, 2.5], "Sb": [2.61, 2.61]}, "guest_off_its_site_Å": 0.03, "largest_move_of_a_host_atom_Å": 0.01, "the_cell's_moment_μB": 0, "highest_filled_orbital": {"eV": -0.3, "percent_on_the_guest": 3}, "lowest_empty_orbital": {"eV": 1.47, "percent_on_the_guest": 6}}}}, "HSE06": {"moments_and_shares": "Hirshfeld's and Voronoi's, in our DFT code", "nearest_atoms_of_the_replaced_atom_Å": {"As": [2.5, 2.5], "Sb": [2.62, 2.62]}, "by_charge": {"0": {"no_atom_moved_in_this_functional": true, "nearest_atoms_Å": {"As": [2.51, 2.51], "Sb": [2.61, 2.61]}, "guest_off_its_site_Å": 0.03, "largest_move_of_a_host_atom_Å": 0.01, "the_cell's_moment_μB": 0, "highest_filled_orbital": {"eV": -0.36, "percent_on_the_guest": 3}, "lowest_empty_orbital": {"eV": 1.83, "percent_on_the_guest": 3}}}}, "DD-RSH-CAM": {"moments_and_shares": "Hirshfeld's and Voronoi's, in our DFT code", "nearest_atoms_of_the_replaced_atom_Å": {"As": [2.5, 2.5], "Sb": [2.62, 2.62]}, "by_charge": {"0": {"nearest_atoms_Å": {"As": [2.51, 2.52], "Sb": [2.63, 2.63]}, "guest_off_its_site_Å": 0.02, "largest_move_of_a_host_atom_Å": 0.01, "the_cell's_moment_μB": 0, "highest_filled_orbital": {"eV": -0.34, "percent_on_the_guest": 3}, "lowest_empty_orbital": {"eV": 1.89, "percent_on_the_guest": 2}}}}}, "structure": {"host": {"relaxed_in": "r²SCAN+rVV10", "relaxed_by": "our DFT code", "cell": {"a": 4.179, "c": 5.918}, "sites": [["Al", "2g", 0, 0.5, 0.2691], ["Sb", "1a", 0, 0, 0], ["As", "1c", 0.5, 0.5, 0.5]], "starting_structure": "an ordered model of a disordered alloy, made by putting other elements into a structure from the Materials Project or the Crystallography Open Database and relaxing it with the learned potential PET-OMat"}, "defect_in_r²SCAN+rVV10": {"supercell_vectors_Å": [[-4.179, -8.358, -5.918], [4.179, -8.358, 5.918], [-8.358, 4.179, 5.918]], "the_16_nearest_atoms_from_the_guest_by_charge_Å": {"0": [["As", 2.08, 0.0, 1.39], ["As", -2.08, 0.0, 1.39], ["Sb", 0.0, 2.09, -1.56], ["Sb", 0.0, -2.09, -1.56], ["Al", -2.09, -2.08, 2.75], ["Al", 2.08, 2.09, 2.75], ["Al", 2.09, -2.09, 2.75], ["Al", -2.09, 2.09, 2.75], ["Al", 4.17, 0.0, 0.03], ["Al", -4.18, 0.0, 0.03], ["Al", -0.01, -4.18, 0.03], ["Al", 0.0, 4.18, 0.03], ["Al", 2.09, 2.09, -3.17], ["Al", -2.09, -2.09, -3.17], ["Al", 2.09, -2.09, -3.17], ["Al", -2.09, 2.09, -3.17]]}}}, "notes": {"on all the methods": ["Charges from +2 to −2 were calculated, in a supercell of 48 atoms whose images lie 11.1 Å apart. There, at one mean-value k-point, away from Γ, VASP relaxed 23 defect structures with PBEsol, and then, with r²SCAN+rVV10, the best at each charge that the defect held. A relaxation stops, often at its first step in the second functional, once it is predicted to gain under 4 meV more in the first or 8 meV in the second (16 after its first step), and that gain is counted. One that runs out of steps may have up to 50 meV left. The size correction (after Kumagai and Oba) uses a static permittivity of 11.1 to 11.2 by axis. Of the structures in PBEsol, 4 began from random distortions, at a charge of 0. Where PBEsol left other forms near the best there, the lowest few were relaxed in r²SCAN+rVV10 too. That stage found no clearly lower state that is counted.", "An electron that might trap itself beside it wasn't sought.", "Only the nearest neighbours are listed, so longer bonds may be left out.", "Every value leaves out spin–orbit coupling, which in r²SCAN+rVV10 narrows the host's gap by 0.17 eV (17%).", "The host was relaxed with its symmetry kept. On a coarser k-mesh that both codes took, VASP's gap with the supercell's PAW files differs from our DFT code's in HSE06 by +0.025 eV (+1.9%), and in DD-RSH-CAM by +0.101 eV (+7.2%). The conduction-band bottom is set by our DFT code's gap, so depths below it from VASP's cells would change by as much against VASP's own.", "DD-RSH-CAM's share of exact exchange comes from the electronic permittivity in r²SCAN, and wasn't made self-consistent. Fitted to the screening in the random-phase approximation on r²SCAN's bands, its inverse range is 1.17 Å⁻¹.", "The search can still miss a lower structure. In 91 settled defects of a random sample, twelve further random starting structures at each charge that they held lowered the least energy at some Fermi level by over 0.1 eV in 11, in r²SCAN's first supercell. The median of those falls was 0.4 eV (17% of the gap), and the largest 1.9 eV. Counting unstable charges too, 27 of 424 states fell by over 0.1 eV. This record's values include no such further random structures.", "To scale any error here, 0.1 eV is 7.5% of this crystal's gap in HSE06. The tests and other runs of ours that the methods' notes cite mostly used earlier builds of the programs."], "on r²SCAN+rVV10": ["Aligned by the mean electrostatic potential, HSE06's valence-band top lies 0.25 eV below r²SCAN+rVV10's, and its conduction-band bottom 0.06 eV above r²SCAN+rVV10's, whose gap is 1.02 eV with the supercell's settings. Unless it is said below, a deep level stays put while those edges move, so its depth changes by that edge's shift.", "With r²SCAN+rVV10, VASP also relaxed the states that are stable or nearly so in a larger supercell, of 96 atoms whose images lie 14.5 Å apart, and corrected them likewise. That changed their energies by 0.00 eV at 0. In that cell they and the perfect crystal were last relaxed with four k-points in place of one, which by itself changed their energies by up to 0.01 eV. The results include those changes, while the structures are the first cell's. Any other charge takes the change of the nearest one that was repeated. Counting from the valence-band top, the first cell alone gave no level in the gap.", "The defect is neutral at every Fermi level, with no level in the gap.", "At a charge of 0, it has 2 As at 2.50 Å and 2 Sb at 2.61 Å, where Al had 2 As at 2.50 Å and 2 Sb at 2.63 Å.", "These energies put the crystal 37 meV per atom above its competing phases of other formulas, so it is taken as level with them, which narrows the chemical potentials' range or fixes them.", "The chemical potentials rest on energies at 0 K in r²SCAN+rVV10, by our DFT code, of the elements, the host and any competing phases, each relaxed within its symmetry and searched for lower magnetic states in small cells. Those phases were picked from lists of known and predicted crystals by earlier calculations and learned potentials' estimates, so one may have been missed. Unmeasured cells that seem to be only the host with a little of the guest weren't counted.", "The formation energy depends only on the difference between the two chemical potentials, and other pairs may give the same."], "on HSE06": ["Our DFT code then relaxed the perfect cell and one of the defect's structures in HSE06, on the same lattice but without dispersion forces. The perfect cell's atoms moved by up to 0.01 Å, which gained 0.01 eV, and the defect's structures were given the same moves beforehand. The valence-band top and the gap of 1.34 eV are HSE06's by our DFT code for the crystal's own cell, whose atoms were relaxed likewise, but on a k-mesh and with its symmetry kept. That widened the gap by 0.01 eV.", "At each structure's end our DFT code searched for a lower electronic state, with the net spin free. The atoms were held in that search, so it can miss a state that is lower only once they have moved. For the states that count it found none more than 0.03 eV lower.", "With r²SCAN+rVV10, VASP also relaxed the states that are stable or nearly so in a larger supercell, of 96 atoms whose images lie 14.5 Å apart, and corrected them likewise. That changed their energies by 0.00 eV at 0. In that cell they and the perfect crystal were last relaxed with four k-points in place of one, which by itself changed their energies by up to 0.01 eV. HSE06 wasn't run in that cell, and its energies at those charges are given the same changes. Any other charge takes the change of the nearest one that was repeated.", "The defect is neutral at every Fermi level, with no level found in the gap. No positive state was found to be stable in the gap. No negative state was found to be stable in the gap.", "Counting from the valence-band top, the study from r²SCAN+rVV10's energies, in HSE06's gap of 1.33 eV on r²SCAN's structure, has no level in the gap.", "At a charge of 0, it has 2 As at 2.51 Å and 2 Sb at 2.61 Å, where Al had 2 As at 2.50 Å and 2 Sb at 2.62 Å.", "The defect's own relaxation in HSE06 gained 0.00 eV at 0."], "on DD-RSH-CAM": ["Our DFT code then relaxed the perfect cell and one of the defect's structures in DD-RSH-CAM, on the same lattice but without dispersion forces. The perfect cell's atoms moved by up to 0.01 Å, which gained 0.00 eV, and the defect's structures were given the same moves beforehand. The valence-band top and the gap of 1.42 eV are DD-RSH-CAM's by our DFT code for the crystal's own cell, whose atoms were relaxed likewise, but on a k-mesh and with its symmetry kept. That widened the gap by 0.01 eV. DD-RSH-CAM's share of exact exchange falls from 100% at short range to 11% at long range, which is the inverse of the crystal's electronic permittivity, and is half way between at 0.4 Å.", "At each structure's end our DFT code searched for a lower electronic state, with the net spin free. The atoms were held in that search, so it can miss a state that is lower only once they have moved. For the states that count it found none more than 0.03 eV lower.", "With r²SCAN+rVV10, VASP also relaxed the states that are stable or nearly so in a larger supercell, of 96 atoms whose images lie 14.5 Å apart, and corrected them likewise. That changed their energies by 0.00 eV at 0. In that cell they and the perfect crystal were last relaxed with four k-points in place of one, which by itself changed their energies by up to 0.01 eV. DD-RSH-CAM wasn't run in that cell, and its energies at those charges are given the same changes. Any other charge takes the change of the nearest one that was repeated.", "The defect is neutral at every Fermi level, with no level found in the gap. No positive state was found to be stable in the gap. No negative state was found to be stable in the gap.", "Counting from the valence-band top, the study from r²SCAN+rVV10's energies, in HSE06's gap of 1.3 eV, has no level in the gap.", "At a charge of 0, it has 2 As at 2.51 Å and 2 Sb at 2.63 Å, where Al had 2 As at 2.50 Å and 2 Sb at 2.62 Å.", "The defect's own relaxation in DD-RSH-CAM gained 0.00 eV at 0."]}, "run_times": ["HSE06 single point, with a search for lower states, in our DFT code (48 atoms): 80 s on 8 vCPUs (AMD EPYC).", "HSE06 relaxation, with a search for lower states, in our DFT code, 2 runs (48 atoms): 55 to 276 s each on 8 vCPUs (AMD EPYC, Intel Xeon).", "HSE06 band edges of the host in our DFT code (4 atoms): 5 s on 16 vCPUs (AMD EPYC).", "HSE06 relaxation of the host's own cell in our DFT code (4 atoms): 9 s on 8 vCPUs (AMD EPYC).", "HSE06 band edges of the host in our DFT code (4 atoms): 7 s on 8 vCPUs (AMD EPYC).", "DD-RSH-CAM single point, with a search for lower states, in our DFT code (48 atoms): 116 s on 8 vCPUs (AMD EPYC).", "DD-RSH-CAM relaxation, with a search for lower states, in our DFT code, 2 runs (48 atoms): 111 to 184 s each on 8 vCPUs (AMD EPYC, Intel Xeon).", "DD-RSH-CAM band edges of the host in our DFT code (4 atoms): 6 s on 16 vCPUs (AMD EPYC).", "DD-RSH-CAM relaxation of the host's own cell in our DFT code (4 atoms): 16 s on 8 vCPUs (Intel Xeon).", "DD-RSH-CAM band edges of the host in our DFT code (4 atoms): 11 s on 8 vCPUs (AMD EPYC).", "HSE06 single point of a reference in our DFT code, 2 runs (1 to 4 atoms): 11 to 23 s each on 8 vCPUs (AMD EPYC).", "r²SCAN+rVV10 single point, with a search for lower states, in our DFT code, 2 runs (48 atoms): 30 to 114 s each on 8 vCPUs (AMD EPYC, Intel Xeon).", "r²SCAN+rVV10 single point of a reference in our DFT code, 2 runs (1 to 4 atoms): 3 to 4 s each on 8 vCPUs (AMD EPYC)."]}